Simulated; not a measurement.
{"material": "amorphous In₈₅Si₁₅ oxide", "nominal_atomic_percent": {"In": 33.01, "O": 61.17, "Si": 5.83}, "how_its_cells_were_made": "The learned potential PET-MAD-S 1.6 cooled 6 melts of about 103 atoms (starting temperature 3100 to 3600 K) at 68 to 79 K/ps, with its pressure corrected to DFT's, to 45% of their starting temperature, and then to 300 K in a few ps. VASP, in r²SCAN+rVV10 without spin, then relaxed each glass's atoms and volume at 0 K. Springs kept the hot anions from pairing. So fast a quench leaves more disorder than a real glass has, and the composition may really crystallise or unmix.", "cell": "Number 2 of 6. One cell's values scatter about the glass's.", "atoms_in_the_cell": {"In": 34, "O": 63, "Si": 6}, "structure": {"method": "A learned potential's quench, last relaxed in r²SCAN+rVV10 by our DFT code.", "cubic_cell_side_angstrom": 10.95, "positions_angstrom": {"In": [[6.44, 2.22, 9.11], [5.42, 0.37, 6.17], [3.37, 8.43, 8.21], [0.85, 2.51, 9.83], [4.57, 5.08, 2.62], [6.94, 4.67, 0.05], [2.58, 10.43, 0.85], [8.89, 4.51, 8.37], [6.29, 7.96, 4.18], [4.18, 7.4, 0.07], [5.96, 3.5, 5.85], [2.57, 7.73, 3.2], [3.58, 4.41, 8.67], [2.93, 2.41, 3.7], [0.83, 7.12, 5.95], [7.78, 0.2, 4.23], [7.11, 2.74, 2.98], [4.22, 2.43, 0.58], [10.26, 8.84, 3.64], [9.17, 10.86, 10.74], [1.28, 0.05, 5.3], [9.11, 0.52, 7.55], [8.66, 7.48, 9.63], [6.03, 6.82, 7.65], [0.98, 3.35, 6.67], [0.57, 9.73, 8.54], [8.57, 8.54, 6.31], [1.47, 5.0, 1.14], [0.98, 5.94, 9.0], [3.21, 0.69, 8.64], [6.09, 10.49, 1.2], [6.31, 9.86, 9.19], [3.65, 5.8, 5.63], [9.0, 5.49, 4.1]], "O": [[8.15, 6.62, 0.46], [2.4, 9.77, 9.62], [7.77, 0.55, 9.1], [3.15, 6.53, 9.37], [8.65, 2.1, 4.45], [2.97, 3.59, 1.96], [5.26, 2.09, 7.4], [4.57, 6.8, 3.87], [2.04, 4.32, 10.16], [4.27, 7.6, 6.56], [3.4, 9.54, 2.88], [5.58, 10.02, 4.32], [6.03, 1.72, 4.63], [7.51, 0.74, 2.2], [5.07, 3.72, 9.99], [9.91, 7.18, 5.09], [10.36, 8.85, 10.28], [1.99, 5.21, 7.04], [7.58, 9.55, 10.86], [0.45, 6.58, 0.07], [10.59, 4.98, 2.59], [4.17, 3.99, 4.51], [1.92, 10.72, 7.2], [10.46, 2.35, 2.62], [10.16, 9.77, 6.91], [1.92, 6.2, 4.45], [7.61, 6.6, 3.04], [10.59, 0.67, 9.27], [2.42, 2.57, 8.15], [1.21, 8.88, 4.63], [4.7, 10.33, 7.88], [7.28, 5.78, 9.01], [4.99, 4.95, 7.11], [4.54, 0.79, 2.34], [7.1, 7.1, 5.89], [7.7, 8.58, 8.19], [1.47, 8.69, 1.31], [6.49, 8.56, 2.07], [5.78, 6.26, 1.06], [5.3, 7.99, 9.27], [8.4, 3.82, 1.68], [2.57, 1.35, 10.67], [10.0, 4.25, 5.54], [5.43, 0.93, 10.49], [8.28, 9.16, 4.26], [10.21, 1.88, 6.51], [9.93, 6.39, 8.37], [4.41, 9.45, 0.42], [10.64, 0.14, 1.14], [9.96, 8.06, 1.83], [1.76, 0.87, 2.5], [7.49, 10.77, 6.33], [10.83, 3.6, 0.41], [10.87, 3.84, 8.45], [7.98, 3.2, 6.89], [5.71, 3.58, 1.65], [3.06, 6.36, 1.61], [8.02, 3.3, 9.87], [10.58, 0.02, 3.83], [1.44, 2.19, 5.06], [1.29, 7.84, 7.82], [7.17, 4.38, 4.37], [3.49, 0.5, 4.8]], "Si": [[0.12, 0.88, 2.5], [7.14, 7.15, 1.6], [9.16, 2.88, 5.75], [10.0, 3.67, 1.8], [4.26, 10.68, 3.57], [0.11, 8.07, 0.66]]}}, "density": {"method": "The volume that VASP's r²SCAN+rVV10 gave after the learned potential's quench.", "known_error": "It was 4% from the measured density (root mean square) in 45 oxide glasses and dense films.", "g_per_cm3": 6.43}, "thermal_conductivity": {"method": "Calculated by the harmonic theory of Allen and Feldman, in r²SCAN+rVV10 without spin, by our plane-wave PAW DFT code. That relaxed the cell's atoms again at its volume, to 0.003 eV/Å, and found its force constants by perturbation theory, at 500 eV and Γ. They were interpolated to 4×4×4 wavevectors, with the long-ranged forces of the Born charges. A mode's diffusivity sums its couplings to the others by the heat flux, and we gave that sum's delta function a Gaussian's standard deviation of 1.1 meV, which is four spacings of the lower half of the modes. The modes have Bose–Einstein statistics, and the structure is frozen at every temperature. Anharmonicity, the long free paths of sound waves, any electrons' heat and a film's interfaces are left out.", "known_error": "It usually reads low, and it failed its check on films. For about 55 bulk oxide glasses at room temperature, it gave a median 0.8 of the measured value, and 0.65 to 1.1 for eight in ten. About a quarter of those were measured as diffusivities, which we multiplied by our own heat capacities. For 19 oxide and nitride films the median was 0.8 too, but that range was 0.5 to 1.6, and it predicted the changes between one laboratory's films no better than assuming none. In–Zn and In–Ga–Zn oxides read 0.45 to 0.75, and no oxide of Hf or Zr could be checked. Other temperatures are nearly unchecked, and the cold values can be much lower still, as Si₃N₄'s was at 100 K.", "at_300_k_w_per_m_k": 0.767, "along_x_y_and_z_at_300_k_w_per_m_k": [0.764, 0.777, 0.76], "by_temperature_w_per_m_k": {"100 K": 0.428, "150 K": 0.565, "200 K": 0.66, "250 K": 0.723, "300 K": 0.767, "400 K": 0.819, "500 K": 0.847, "600 K": 0.863}}, "dielectric_response": {"method": "Perturbation theory in r²SCAN+rVV10 by our DFT code, on a shifted 2×2×2 mesh, with the ions' part from the harmonic modes at Γ. One soft mode can dominate that part in a cell.", "known_error": "These weren't themselves checked against measurements. In 356 oxide cells both constants were a median 2% above those of a method in VASP, whose static constant erred by about 25% against measured oxides. That one was 1.6 to 1.8 times too high for five of nine films with much La or Zr, and only 0.4 to 0.6 of the four highest measured constants, those of Nb₂O₅, SrTa₂O₆, LaLuO₃ and a bismuth borate.", "electronic_dielectric_constant": 4.17, "static_dielectric_constant": 14.6, "mean_born_charges_e": {"In": 3.29, "O": -2.09, "Si": 3.29}}, "run_times": ["r²SCAN+rVV10 relaxation, perturbation theory with a field and Allen–Feldman sums in our DFT code (103 atoms): 616 s on 16 vCPUs (AMD EPYC)."]}